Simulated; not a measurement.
{"formula": "KLuW2O8", "space_group": "C2/c", "property": "the electronic and static permittivities, Born charges and optical vibrations at Γ", "method": {"name": "the dielectric response, starting from the crystal as relaxed in HSE06", "program": "our DFT code", "run_in": "HSE06", "by_quantity": ["birefringence: HSE06, of the electrons alone, at long wavelengths; in size", "refractive index: HSE06, of the electrons alone, at long wavelengths"], "in_general": "Perturbation theory gives the electronic permittivity and, except in most magnets, the Born charges. Where it can't take the ground state's functional, another stands in. Harmonic vibrations give the ions' part. Against measurements, r²SCAN's electronic permittivity was typically 5% off (HSE06's 2%), at worst 31% high or 66% low, and the top frequency 3%. Across 120 crystals, r²SCAN's static permittivity was typically 4% off below 20, and 21% above. Our DFT code gives the electrons' response and force constants. A repeat uses VASP. Our own scripts take slopes where runs give only forces or Berry phases, impose symmetry and sum rules, find the modes, and apply Gonze and Lee's formulas.", "caveats": ["Our DFT code calculated the response to a field and the vibrations at Γ by perturbation theory in HSE06, for the relaxed crystal. The force constants come from a coarser k-mesh than usual, and are corrected by the change that r²SCAN shows between the two. The field's k-mesh was a little too coarse. So the response is corrected by two thirds of the change that r²SCAN shows from that mesh to a converged one, since HSE06's electronic permittivity changed by about that share in our tests.", "Those differ slightly, which adds to the error of any difference between the runs, and can by itself fail a check."]}, "structure": {"cell": {"a": 10.715, "b": 10.288, "c": 7.499, "beta": 131.08}, "sites": [["K", "4e", 0, 0.2028, 0.25], ["Lu", "4e", 0, 0.7741, 0.25], ["W", "8f", 0.1969, 0.4989, 0.234], ["O", "8f", 0.0198, 0.391, 0.9646], ["O", "8f", 0.1312, 0.088, 0.6928], ["O", "8f", 0.1911, 0.4259, 0.4433], ["O", "8f", 0.2162, 0.154, 0.1204]], "relaxed_in": "HSE06", "starting_structure": "a measured one from the Crystallography Open Database"}, "values": {"electronic_permittivity": 3.86, "static_permittivity": 12.9, "refractive_index": 1.965, "birefringence": 0.079, "lowest_optical_vibration_at_Γ_in_cm⁻¹": 59, "highest_vibration_at_Γ_without_the_longitudinal_shift_in_cm⁻¹": 967, "highest_vibration_at_Γ_with_the_longitudinal_shift_in_cm⁻¹": 967}, "notes_on_the_results": {"notes": ["Our DFT code calculated the response to a field and the vibrations at Γ by perturbation theory in HSE06, for the relaxed crystal. The force constants come from a coarser k-mesh than usual, and are corrected by the change that r²SCAN shows between the two. The field's k-mesh was a little too coarse. So the response is corrected by two thirds of the change that r²SCAN shows from that mesh to a converged one, since HSE06's electronic permittivity changed by about that share in our tests. Uncorrected, its mean is 3.82.", "Electronic permittivity ε∞, with the ions held: 3.70 along b, and from 3.86 to 4.01 in the plane of a and c, with a mean of 3.86. Well below the gap and above the vibrations, the mean gives a refractive index of 1.965, and the birefringence is 0.079.", "Born charges in e, as means over directions, with their range over an element's sites: K +1.25, Lu +4.60, W +5.89, O −2.40 to −2.08.", "Static permittivity, with the ions free and the cell held: 11.7 along b, and from 11.8 to 15.3 in the plane of a and c, with a mean of 12.9. Of the 9.08 that the ions add to the mean, 1.26 comes from the vibration at 151 cm⁻¹ (kinetic energy 44% K, 23% W, 19% Lu and 14% O), 1.23 from that at 269 cm⁻¹ (85% O and 14% W) and 0.96 from that at 136 cm⁻¹ (63% K, 17% Lu and 14% W). The lowest vibration that adds 0.1 or more is at 102 cm⁻¹ (44% Lu and 40% W), and adds 0.30. The polar vibrations' mean frequency, weighted by what each adds and taken over inverse squares, is 178 cm⁻¹.", "Optical vibrations at Γ, without the longitudinal shift, run from 59 to 967 cm⁻¹, and number 69. The lowest one's kinetic energy is 58% Lu and 33% W, and the highest one's 97% O. With the field that a long polar wave brings, the highest frequency in any direction is 967 cm⁻¹."]}, "run_times": {"this_calculation": ["Our DFT code, HSE06 DFPT Γ-point phonons with their ground state (24 atoms, 16 k-points): 21 min on 16 vCPUs (AMD EPYC).", "Our DFT code, r²SCAN DFPT Γ-point phonons with their ground state, 2 runs (24 atoms): 39 s (3×3×3 k-mesh) and 42 s (16 k-points) on 16 vCPUs (Intel Xeon).", "Our DFT code, HSE06 single point (24 atoms, 2×2×2 k-mesh): 10 s on 16 vCPUs (AMD EPYC).", "Our DFT code, HSE06 DFPT permittivity and Born charges with their ground state (24 atoms, 2×2×2 k-mesh): 11 min on 16 vCPUs (Intel Xeon).", "Our DFT code, r²SCAN DFPT permittivity and Born charges with their ground state (24 atoms, 2×2×2 k-mesh): 2.1 min on 16 vCPUs (Intel Xeon).", "Our DFT code, r²SCAN DFPT permittivity and Born charges with their ground state (24 atoms, 3×3×3 k-mesh, further k-points of its own for the field's response): 16 s on 16 vCPUs (AMD EPYC).", "Together these used 9.6 vCPU-hours."]}}